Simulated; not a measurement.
{"formula": "Y3Mg3Ir2Ga", "space_group": "P-62m", "property": "relaxed structure and formation energy", "method": {"name": "r²SCAN", "program": "our DFT code", "known_error": "On alloys and other crystals with few anions or none in our tests, it missed measured formation enthalpies by 0.05 eV per atom and volumes by 1.5% on average. Its competing phases and elements may have used any of our builds. Put on one zero, their energies agreed within 0.13 meV per atom in nine of ten, but about one magnetic run in fifty ended in another state."}, "notes": ["A learned potential took the relaxation's first steps, and DFT finished it. No distortion of lower symmetry was looked for, except any that an order of spins or orbitals brings, so the crystal may be unstable against one.", "The values with spin–orbit coupling rest on a further run, with no atom moved. All the others leave it out. In our tests on six compounds, our DFT code and VASP differed by 0.01 eV per atom on average in the coupling's effect on the formation energy.", "The hull is built from a list of measured and predicted phases of these elements, in the same method. Most of those were relaxed by a learned potential and then loosely by DFT, which in a few left the potential's cell as it was.", "In our tests the cohesive energies of 22 transition metals missed by 0.4 eV per atom on average, and a compound carries its elements' errors in proportion.", "The states at the Fermi level are averaged over about 0.1 eV.", "The formation energy is relative to hcp Y (ferromagnetic in r²SCAN, unlike the real metal; the moments lower that metal by about 40 meV per Y atom), hcp Mg, fcc Ir and α-Ga.", "Our list of phases has no other structure of this formula, so none was compared."], "structure": {"cell": {"a": 7.267, "c": 4.139}, "sites": [["Y", "3f", 0.4209, 0, 0], ["Mg", "3g", 0.7513, 0, 0.5], ["Ir", "2d", "1/3", "2/3", 0.5], ["Ga", "1a", 0, 0, 0]], "relaxed_in": "r²SCAN", "before_relaxation": {"source": "a calculated one from the Open Quantum Materials Database", "space_group": "P-62m", "cell": {"a": 7.326, "c": 4.129}, "sites": [["Y", "3f", 0.4171, 0, 0], ["Mg", "3g", 0.7486, 0, 0.5], ["Ir", "2d", "1/3", "2/3", 0.5], ["Ga", "1a", 0, 0, 0]]}}, "values": {"formation_energy_eV_per_atom": -0.611, "energy_above_hull_meV_per_atom": 59, "cohesive_energy_eV_per_atom": 4.45, "band_gap_eV": 0.0, "states_at_fermi_level_per_eV_per_atom": 0.48, "unenhanced_sommerfeld_coefficient_mJ_per_K2_per_mol_of_atoms": 1.13, "density_g_per_cm3": 6.96, "volume_Å3_per_atom": 21.03, "magnetic_order": "none", "formation_energy_with_spin_orbit_eV_per_atom": -0.599, "band_gap_with_spin_orbit_eV": 0.0, "states_at_fermi_level_with_spin_orbit_per_eV_per_atom": 0.5, "dimensions_of_bonding": 3, "is_polar": false, "nearest_neighbours_Å": {"Mg–Ga": 2.75, "Mg–Ir": 2.78, "Y–Ir": 3.0}, "neighbours": {"Y": "4 Ir at 3.00 Å, 1 Ga at 3.06 Å and 6 Mg (2 at 3.17 and 4 at 3.37 Å)", "Mg": "2 Ga at 2.75 Å, 2 Ir at 2.78 Å, 2 Mg at 3.13 Å and 6 Y (2 at 3.17 and 4 at 3.37 Å)", "Ir": "3 Mg at 2.78 Å and 6 Y at 3.00 Å", "Ga": "6 Mg at 2.75 Å and 3 Y at 3.06 Å"}, "shortest_distances_of_other_pairs_Å": {"Y–Y": 3.77}, "lowest_mixture_of_other_formulas": [{"formula": "YMgIr", "space_group": "Pnma", "share_of_atoms": 0.667, "formation_energy_eV_per_atom": -0.714, "structure_is_from": "OQMD"}, {"formula": "YMgGa", "space_group": "P-62m", "share_of_atoms": 0.333, "formation_energy_eV_per_atom": -0.58, "structure_is_from": "the Materials Project"}], "energy_above_that_mixture_meV_per_atom": 59}, "notes_on_the_results": {"notes": ["No lower state came from starting with parallel or opposed spins."]}, "run_times": {"relaxation_and_ground_state": ["The learned potential PET-MAD, first guess at the structure, which DFT may not use (9 atoms): 12 s on 4 vCPUs (Intel Xeon).", "Our DFT code, r²SCAN single point, 11 runs: from 9 s (9 atoms, 225 k-points, light settings) to 30 s (18 atoms, 5×5×5 k-mesh, spin-polarised, light settings) on 4 vCPUs, summing to 3.2 min.", "Our DFT code, r²SCAN single point, 3 runs (18 atoms, spin-polarised, light settings): from 24 s (162 k-points) to 27 s (180 k-points) on 16 vCPUs (AMD EPYC), summing to 76 s.", "Our DFT code, r²SCAN relaxation (9 atoms, 225 k-points, 5 steps): 17 s on 4 vCPUs (AMD EPYC).", "Our DFT code, r²SCAN relaxation (9 atoms, 588 k-points, 4 steps): 12 s on 16 vCPUs (AMD EPYC).", "Our DFT code, r²SCAN single point with band energies (9 atoms, 360 k-points, bands at 120 k-points): 13 s on 16 vCPUs (AMD EPYC).", "Our DFT code, r²SCAN single point with density of states (9 atoms, 112 k-points, 896-point k-mesh for the density of states): 18 s on 4 vCPUs (AMD EPYC).", "Our DFT code, r²SCAN+SOC single point with density of states (9 atoms, 112 k-points, 896-point k-mesh for the density of states): 20 s on 16 vCPUs (AMD EPYC).", "Together these used 48 vCPU-minutes."]}}